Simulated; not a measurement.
{"formula": "Sc4CoGa", "space_group": "C2/c", "property": "plasma frequency and Fermi velocity", "method": {"name": "r²SCAN", "program": "The DFT code and BoltzTraP2 26.3.1", "known_error": "In our tests on 28 metals, its plasma frequencies missed the measured ones by 13% in the median and were mostly too high, most of all in the magnets Fe and FeSn, at 1.7 and 2.6 times the measured."}, "notes": ["BoltzTraP2 interpolated the bands from 709 irreducible k-points. The sums over the Fermi surface are at 300 K, without spin–orbit coupling. The plasma frequency is Drude's, unscreened. All electrons are taken to have one mean free path λ, which isn't calculated. Correlations that make electrons heavier are left out.", "These are the figures of the magnetic order that is given, and can change much with that order.", "The remaining notes are on the crystal's structure and ground state.", "r²SCAN puts the magnetic metals Cr, Fe and Co too low in energy beside many of their compounds, so one that has been made can seem unstable, most of all where that element is among its competing phases.", "r²SCAN can give a metal moments that are too large, or that the real one lacks, and can choose the wrong order."], "values": {"plasma_frequency_eV": 1.99, "rms_fermi_velocity_1e5_m_per_s": 2.16, "resistivity_times_mean_free_path_1e-16_ohm_m2": 28.5, "lowest_plasma_frequency_eV": 1.82, "highest_plasma_frequency_eV": 2.23, "resistivity_times_mean_free_path_along_best_axis_1e-16_ohm_m2": 23.7, "resistivity_times_mean_free_path_along_worst_axis_1e-16_ohm_m2": 33.2, "spin_polarisation_of_current_percent": -8}, "structure": {"cell": {"a": 8.123, "b": 12.229, "c": 5.476, "beta": 114.76}, "sites": [["Sc", "8f", 0.1145, 0.1721, 0.0716], ["Sc", "8f", 0.2145, 0.4314, 0.3288], ["Co", "4e", 0, 0.0006, 0.25], ["Ga", "4e", 0, 0.6308, 0.25]], "relaxed_in": "r²SCAN", "starting_structure": "a guess, made by putting other elements into a known structure and scaling its cell"}, "ground_state": {"method": "r²SCAN", "program": "dft", "energy_above_hull_meV_per_atom": 84, "magnetic_order": "ferrimagnetic"}, "notes_on_the_results": {"notes": ["The plasma frequency is 2.23 eV at 14° from [10−1], 1.91 along b and 1.82 at 10° from [101], with a root mean square of 1.99.", "The resistivity times λ is 23.7 × 10⁻¹⁶ Ω m² at 13° from [10−1], 30.2 along b and 33.2 at 11° from [101], with a harmonic mean of 28.5.", "The mean plasma frequency is 1.36 eV for the majority spin and 1.46 eV for the minority spin, which add in squares. In these sums the two spins have 0.35 and 0.32 states per eV and atom, with root-mean-square velocities of 2.05 and 2.28 × 10⁵ m/s. With one relaxation time, the current's spin polarisation is 8%, in favour of the minority spin."]}, "run_times": {"this_property": ["r²SCAN single point with band energies, 5 runs (12 atoms, 360 k-points, spin-polarised): from 60 s (bands at 104 k-points) to 2.0 min (bands at 709 k-points) on 16 vCPUs (AMD EPYC), summing to 6.9 min.", "BoltzTraP2, band interpolation and Boltzmann transport, 3 runs (12 atoms): from 6 s (16 bands, 104 irreducible k-points) to 9 s (17 bands, 709 irreducible k-points) on 4 vCPUs (AMD EPYC), summing to 21 s.", "Together these used 1.9 vCPU-hours."]}}